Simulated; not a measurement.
{"material": "amorphous Hf₇₅Si₂₅ oxide", "family": "amorphous high-κ oxides", "design": {"base": "Hf", "second": "Si", "second_percent": 25, "third": null, "third_percent": 0, "fourth": null, "fourth_percent": 0, "nitrogen": 0}, "nominal_atomic_percent": {"Hf": 25.0, "O": 66.67, "Si": 8.33}, "method": "One cell of this glass, which learned potentials quenched from the melt and DFT then relaxed. One cell's values scatter about the glass's. Springs kept the hot anions from pairing. So fast a quench leaves more disorder than a real glass has, and the composition may really crystallise or unmix. VASP then calculated the cells in r²SCAN+rVV10 at one k-point, without spin. A cell counts as relaxed if no force is over 0.15 eV/Å. A learned potential proposes how the ions follow a strain or a field, and directions in which it slides are pinned. That can leave one cell's modulus a fifth too high. The moduli are Voigt's averages, an upper bound. Neighbours are counted within 1.32 times the cation's usual distance to its three nearest anions, and their means are over the cations. The mean bond length averages each kind of bond's median. The formation energy is from the elements' crystals and molecules, whose runs had their own cutoff and k-meshes, with no correction. The electrons' responses are plain r²SCAN's. The spectrum is of independent electrons on a finer mesh, with the empty bands raised by HSE06's shift. Tauc's line is fitted where α is 30,000 to 200,000 per cm, and no gap is given where it ends well below the cells' lowest transitions. The index is at 633 nm, from ε∞ in a finite field, with that spectrum's dispersion.", "check_against_measurements": {"summary": "Against measurements on dense films and bulk glasses of oxides and oxynitrides, this method's mean error, and its root-mean-square error in a change, were: density 1% low and 5% (45 cases); Young's modulus 18% low and 21% (29 cases); index 1% high and 3% (34 cases); dielectric constant κ 3% low and 37% (76 cases); Tauc gap 13% low and 23% (31 cases, and 1 with no value). Over amorphous materials of all sorts, they were 1% high and 2% for 50 bond lengths, and 1% high and 13% for 53 coordination numbers. No formation energy or thermal conductivity was compared.", "properties": {"density": {"bar": "met", "least_change_taken_as_resolved": "12%"}, "Young's modulus": {"bar": "missed, with an error in a change of 21% (23% among films), against a bar of 11% and 64% for predicting no change", "least_change_taken_as_resolved": "26%"}, "refractive index": {"bar": "missed, with an error in a change of 4.1% among films, against a bar of 3.5% and 19% for predicting no change", "least_change_taken_as_resolved": "7%"}, "dielectric constant κ": {"bar": "missed, with an error in a change of 37% (45% among films), against a bar of 15% and 90% for predicting no change", "least_change_taken_as_resolved": "57%"}, "Tauc gap": {"bar": "missed, with an error in a change of 23%, against a bar of 9% and 39% for predicting no change", "least_change_taken_as_resolved": "26%"}, "mean bond length": {"bar": "missed, with an error in a change of 2.7% among films, against a bar of 2% and 22% for predicting no change", "least_change_taken_as_resolved": "4%"}, "mean coordination number": {"bar": "missed, with an error in a change of 13% (15% among films), against a bar of 10% and 69% for predicting no change", "least_change_taken_as_resolved": "17%"}}}, "atoms_in_the_cell": {"Hf": 25, "O": 66, "Si": 8}, "density_g_per_cm3": 7.951, "youngs_modulus_gpa": 151.631, "mean_coordination": 5.97, "mean_bond_length_angstrom": 2.028, "formation_energy_ev_per_atom": -3.544, "static_dielectric_constant": 15.722, "refractive_index": 1.978, "tauc_gap_ev": 5.798, "bulk_modulus_gpa": 139.015, "shear_modulus_gpa": 57.514, "electronic_dielectric_constant": 3.815, "hse06_gap_between_levels_at_gamma_ev": 5.504, "failures": [], "structure_from_the_learned_potential": {"cubic_cell_side_angstrom": 10.742, "positions_angstrom": {"Hf": [[5.833, 1.058, 2.32], [10.544, 6.456, 3.047], [3.44, 8.654, 10.187], [7.892, 2.384, 5.487], [5.403, 0.237, 8.715], [2.968, 4.433, 3.709], [9.162, 1.732, 8.679], [1.327, 3.849, 7.991], [5.114, 5.444, 9.279], [3.2, 7.101, 6.514], [2.417, 5.478, 0.586], [10.132, 4.073, 0.53], [3.159, 9.261, 3.315], [0.986, 9.528, 5.743], [1.583, 0.675, 9.063], [7.239, 4.095, 2.698], [6.103, 9.279, 4.49], [1.77, 1.842, 1.921], [8.076, 7.059, 0.428], [5.064, 6.61, 2.094], [6.173, 7.876, 7.781], [0.651, 6.798, 8.716], [5.498, 4.387, 5.55], [8.268, 5.146, 8.274], [3.073, 1.46, 6.121]], "O": [[4.597, 0.543, 6.932], [10.232, 9.841, 1.259], [7.378, 4.417, 4.747], [7.534, 7.977, 4.853], [6.302, 8.024, 1.203], [8.999, 5.497, 10.156], [1.386, 0.213, 7.115], [9.66, 2.869, 4.582], [6.8, 6.624, 9.373], [5.186, 4.773, 3.307], [3.081, 6.125, 2.466], [1.035, 4.675, 9.934], [2.508, 3.774, 1.828], [10.102, 7.974, 9.851], [5.417, 9.042, 9.284], [8.132, 9.139, 0.099], [7.198, 1.307, 9.191], [9.054, 7.253, 2.112], [6.597, 4.043, 9.39], [0.985, 8.12, 2.704], [2.714, 2.353, 7.964], [4.7, 10.632, 3.596], [9.386, 9.109, 6.312], [0.277, 2.355, 8.931], [4.103, 1.897, 1.588], [5.047, 8.346, 6.159], [6.166, 2.753, 6.363], [3.6, 8.84, 1.36], [1.731, 10.56, 2.34], [0.898, 4.841, 4.121], [8.988, 0.912, 6.808], [1.012, 3.154, 6.16], [0.067, 2.34, 1.249], [8.57, 3.335, 7.432], [8.152, 6.933, 7.118], [4.341, 6.488, 0.163], [6.947, 2.179, 3.573], [6.642, 2.705, 1.102], [10.29, 5.333, 7.861], [4.227, 7.148, 8.35], [4.851, 8.014, 3.541], [3.469, 10.553, 9.31], [3.83, 4.103, 10.35], [10.094, 0.006, 9.411], [10.585, 9.982, 4.077], [2.052, 7.131, 10.119], [2.391, 1.865, 10.605], [6.776, 5.633, 1.426], [8.621, 2.892, 10.294], [2.236, 5.626, 7.675], [10.005, 6.913, 4.999], [3.694, 5.626, 5.315], [9.128, 4.494, 2.245], [7.336, 0.069, 5.254], [5.846, 5.5, 7.254], [0.551, 5.601, 1.4], [7.066, 10.041, 2.651], [2.458, 10.66, 4.89], [7.151, 9.737, 7.604], [5.108, 2.017, 9.874], [5.993, 0.003, 0.56], [1.348, 8.057, 7.289], [3.86, 3.049, 5.023], [2.382, 8.196, 4.962], [1.367, 9.646, 10.173], [1.555, 2.459, 3.839]], "Si": [[6.88, 2.631, 10.198], [0.425, 3.333, 4.669], [6.915, 9.523, 1.083], [10.438, 9.481, 10.41], [0.363, 9.632, 2.593], [8.806, 7.602, 5.759], [8.22, 10.271, 6.505], [3.872, 2.509, 0.056]]}}, "structure_relaxed_by_dft": {"cubic_cell_side_angstrom": 10.625, "positions_angstrom": {"Hf": [[5.839, 1.084, 2.26], [10.28, 6.296, 3.002], [3.464, 8.49, 10.034], [7.804, 2.354, 5.382], [5.397, 0.164, 8.565], [3.0, 4.605, 3.759], [9.113, 1.661, 8.492], [1.388, 3.715, 7.916], [5.13, 5.396, 9.298], [2.973, 7.006, 6.591], [2.464, 5.431, 0.669], [10.087, 4.003, 0.548], [2.883, 8.764, 3.224], [0.858, 9.288, 5.714], [1.611, 0.589, 8.869], [7.115, 4.177, 2.67], [5.372, 9.645, 5.07], [1.944, 1.777, 1.936], [8.077, 7.133, 0.314], [5.122, 6.835, 2.146], [6.12, 7.683, 7.61], [0.519, 6.534, 8.794], [5.483, 4.37, 5.535], [8.214, 5.0, 8.183], [2.919, 1.411, 5.842]], "O": [[4.609, 0.392, 6.528], [10.071, 9.867, 1.202], [7.359, 4.436, 4.741], [6.967, 7.993, 5.449], [6.401, 8.152, 1.268], [9.087, 5.515, 9.982], [1.331, 0.224, 6.89], [9.575, 2.729, 4.458], [6.776, 6.583, 9.326], [5.191, 4.937, 3.334], [3.061, 6.321, 2.562], [1.077, 4.574, 9.886], [2.575, 3.794, 1.964], [10.009, 7.858, 9.901], [5.408, 8.866, 9.146], [8.045, 9.159, 10.406], [7.202, 1.23, 9.105], [8.968, 7.309, 2.05], [6.615, 3.99, 9.24], [0.903, 8.037, 2.589], [2.794, 2.192, 7.767], [4.669, 0.087, 3.534], [9.226, 8.977, 6.169], [0.326, 2.278, 8.848], [4.094, 1.92, 1.461], [4.557, 8.32, 6.418], [6.092, 2.714, 6.335], [3.702, 8.622, 1.352], [1.746, 10.385, 2.306], [0.91, 4.658, 4.092], [8.886, 0.849, 6.631], [1.057, 2.975, 6.098], [0.222, 2.355, 1.324], [8.498, 3.218, 7.273], [8.237, 6.845, 7.253], [4.362, 6.403, 0.276], [6.762, 2.319, 3.547], [6.605, 2.769, 1.044], [10.253, 5.037, 7.736], [4.174, 6.935, 8.382], [4.757, 8.108, 3.75], [3.456, 10.33, 9.004], [3.773, 4.055, 10.204], [10.075, 10.551, 9.145], [10.447, 9.878, 4.038], [2.044, 7.013, 10.049], [2.389, 1.785, 10.408], [6.741, 5.72, 1.397], [8.616, 2.873, 10.123], [2.177, 5.52, 7.714], [9.5, 6.753, 4.833], [3.718, 5.599, 5.431], [9.06, 4.558, 2.262], [7.186, 0.097, 5.044], [5.941, 5.487, 7.211], [0.597, 5.539, 1.417], [7.37, 10.441, 2.164], [2.59, 10.135, 4.867], [6.945, 9.703, 7.401], [5.093, 2.029, 9.59], [5.729, 0.011, 0.33], [1.154, 7.927, 7.369], [3.815, 3.074, 4.92], [1.998, 7.759, 4.929], [1.418, 9.532, 10.115], [1.575, 2.095, 3.917]], "Si": [[6.873, 2.586, 10.051], [0.469, 3.134, 4.599], [6.917, 9.643, 0.834], [10.363, 9.405, 10.285], [0.295, 9.573, 2.531], [8.49, 7.5, 5.779], [8.061, 10.139, 6.282], [3.865, 2.445, 10.545]]}}, "run_times": ["melt and quench on the learned potential PET-MAD-S 1.6 (with VASP's single points, to correct its pressure), 3 runs (99 atoms): 5,259 to 6,673 s each on 4 vCPUs (AMD EPYC).", "r²SCAN+rVV10 relaxation in VASP, 6 runs (99 to 102 atoms): 273 to 834 s each on 16 vCPUs (AMD EPYC, Intel Xeon).", "r²SCAN response to a field in VASP, 4 runs (99 to 102 atoms): 1,004 to 1,552 s each on 16 vCPUs (AMD EPYC, Intel Xeon).", "r²SCAN+rVV10 force constants in VASP, 4 runs (99 to 102 atoms): 426 to 570 s each on 16 vCPUs (AMD EPYC, Intel Xeon).", "r²SCAN+rVV10 elastic constants in VASP, 6 runs (99 to 102 atoms): 722 to 988 s each on 16 vCPUs (AMD EPYC, Intel Xeon).", "HSE06 levels in VASP, 4 runs (99 to 102 atoms): 149 to 307 s each on 16 vCPUs (AMD EPYC, Intel Xeon).", "r²SCAN optical spectrum in VASP, 4 runs (99 to 102 atoms): 424 to 662 s each on 16 vCPUs (AMD EPYC, Intel Xeon).", "melt and quench on the learned potential PET-MAD-S 1.6, 3 runs (99 to 102 atoms): 3,770 to 7,107 s each on 4 vCPUs (AMD EPYC, Intel Xeon)."]}